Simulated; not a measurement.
{"formula": "Na3Ce3TiS8", "space_group": "R-3m", "property": "orbital make-up of the electronic states", "method": {"name": "r²SCAN, with Löwdin's projections of the states", "program": "our DFT code", "known_error": "In our tests on 61 crystals, our DFT code and VASP agreed within 0.05 eV on a centre and 1 point on a share nine times in ten, but another choice of orbitals often changes a share by 10 to 60% of itself, and typically moves a centre by 0.1 eV, or by 0.3 for an early metal's d and 0.7 for a metal's p."}, "notes": ["Our DFT code projects the states on free atoms' orbitals, made orthogonal by Löwdin's method, and our own script averages over energy, so counts and shares are approximate.", "A shell's centre is the mean energy of the middle 80% of its filled states, over all its element's atoms, and its marks are the means around their 10% and 90% points. Its count includes its share of the bonds, so a formally empty shell has one too.", "Energies are from the Fermi level, and states are counted down to −12 eV, or −17 for Ce 5d, Ti 3d and S 3p. A shell may have gaps between its marks, so its centre is a mean and needn't be a level. Weight in a distant band can pull a mark far out, and the centre too.", "Densities of states are of both spins, and are converged to about 5%, except beside narrow peaks and in dips. Those at the Fermi level are averaged over about 0.1 eV, so beside a steep edge they take in its tail.", "The rest of the states lies in shells that aren't named, such as most elements' outer s, or in no orbital, as between the atoms. Most metals' empty p shells aren't projected on, so their neighbours' counts and shares take in part of that weight.", "The d shell of Ce is wide enough to take in part of the neighbours' states, so its weight in the filled states and at the Fermi level can be too high.", "These states are calculated without spin–orbit coupling, which would split Ce 4f.", "The remaining notes are on the crystal's structure and ground state.", "r²SCAN leaves the 4f electron of trivalent Ce at the Fermi level, which can make an insulator a metal. A partly filled 4f shell has several states in r²SCAN, and a calculation can end in one that is up to 0.1 eV per atom above the lowest.", "r²SCAN can give a metal moments that are too large, or that the real one lacks, and can choose the wrong order."], "caution": "The crystal's structure or ground state is in some doubt; see the notes after the results.", "values": {"filled_shells": {"Ce 5d": {"electrons_per_atom": 1.7, "centre_eV": null, "lower_mark_eV": null, "upper_mark_eV": -2.6}, "Ce 4f": {"electrons_per_atom": 1.2, "centre_eV": -0.38, "lower_mark_eV": -2.5, "upper_mark_eV": 0.0}, "Ti 3d": {"electrons_per_atom": 2.4, "centre_eV": -3.73, "lower_mark_eV": null, "upper_mark_eV": -2.8}, "S 3p": {"electrons_per_atom": 4.8, "centre_eV": -3.19, "lower_mark_eV": -4.4, "upper_mark_eV": -2.1}}, "states_at_the_fermi_level_per_eV_per_atom": null, "mean_states_per_eV_per_atom_in_ranges_from_the_fermi_level": {"−1.5 to 0 eV": 0.13, "−0.3 to 0 eV": 0.67, "0 to 0.3 eV": 0.44, "0 to 1.5 eV": 0.74}, "shares_at_the_fermi_level_percent": {"Ce 4f": 91, "Ti 3d": 6, "Ce 5d": 1, "S 3p": 1, "the rest": 1}, "states_at_the_fermi_level_per_eV_per_atom_of_its_element": null}, "structure": {"cell": {"a": 8.072, "c": 19.891}, "sites": [["Na", "9d", 0.5, 0, 0.5], ["Ce", "9e", 0.5, 0, 0], ["Ti", "3a", 0, 0, 0], ["S", "6c", 0, 0, 0.2535], ["S", "18h", 0.1479, 0.8521, 0.0712]], "relaxed_in": "r²SCAN", "starting_structure": "a calculated one from the Alexandria database"}, "ground_state": {"method": "r²SCAN", "program": "our DFT code", "energy_above_hull_meV_per_atom": 41, "magnetic_order": "ferromagnetic", "kind_of_order_is_decided_in_this_method": false}, "notes_on_the_results": {"notes": ["Part of Ce 5d lies far down, among the s bands, which pull its lower mark down to −12.9 eV, and can pull its centre too, which comes out at −4.62 eV, so neither is given as a value.", "Part of Ti 3d lies far down, among the s bands, which pull its lower mark down to −7.3 eV, so that isn't given as a value.", "No value is given for the states at the Fermi level, since the states vary too steeply with energy there for an average to describe them.", "Within 1.5 eV of the Fermi level the density of states, per eV and atom and averaged over about 0.1 eV, is highest (1.57) at +1.10 eV. It stays above half of that from +0.88 to +1.33 eV. Unaveraged, it is under 0.002, as in a gap or a very light band, from about −1.78 to −0.18 eV.", "The remaining notes are on the crystal's structure and ground state.", "The magnetic order is undecided, since the states that were compared may fill their orbitals differently."]}, "run_times": {"this_property": ["Our DFT code, r²SCAN single point with density of states (15 atoms, 6×6×6 k-mesh, 10×10×10 k-mesh for the density of states, spin-polarised): 4.7 min on 16 vCPUs (Intel Xeon)."]}}